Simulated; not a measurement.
{"formula": "Ba3Rh4Ge16", "space_group": "I4/mmm", "property": "optical response and colour of a metal", "method": {"name": "r²SCAN", "program": "dft", "known_error": "In our tests on 21 metals, its reflectance near 633 nm missed the measured one by 4 percentage points in the median, but by 19 to 28 in copper, TiN and AuAl₂, and in an earlier test by 38 in VN."}, "notes": ["The spectrum is that of independent particles, without local fields or spin–orbit coupling. The free electrons' damping isn't calculated, but taken as 0.1 eV. The transitions between bands are smeared by 0.1 eV, and their lifetimes, which would smooth peaks and dips, are left out.", "A reflectance is a flat surface's at normal incidence, and the colour is that of its mirror reflection in daylight. They and ε are means over polarisations. The film is free-standing and has that mean ε, and the sunlight is AM1.5G. The sphere is far smaller than the wavelength, and a value for a range is a mean over photon energy.", "The lowest plasmon is taken as the first energy at which ε₁ rises through zero with an ε₂ under 2, or under 5 if that zero is sharp. The strongest peak of energy loss can lie far higher. Over 8 eV ε₁ often grazes zero, so the plasmon can be many eV wide, and another zero could have counted. Its energy hasn't been tested against measurement."], "values": {"unscreened_plasma_energy_of_free_electrons_eV": 3.1, "least_unscreened_plasma_energy_over_polarisations_eV": 2.51, "polarisation_of_plasmon_and_onset": "across c", "lowest_plasmon_eV": 13.32, "interband_onset_eV": null, "reflectance_percent": {"450 nm": 54, "550 nm": 52, "633 nm": 54, "650 nm": 54}, "permittivity_at_633_nm": {"ε1": 1.8, "ε2": 23}, "interband_ε2": {"0.5 eV": 74, "0.75 eV": 47, "1 eV": 33, "1.25 eV": 23, "1.5 eV": 19, "2 eV": 22, "3 eV": 15, "5 eV": 9.1}, "colour_CIELAB": {"L*": 78, "a*": 2, "b*": -1, "C*": 2}, "sunlight_absorbed_by_an_opaque_piece_percent": 43, "daylight_through_a_10_nm_film_percent": 22, "width_of_hyperbolic_range_eV": 0.0, "absorption_of_a_small_sphere_in_water_um2_per_um3": {"400 to 700 nm": 13, "700 to 1350 nm": 5.8}, "mean_interband_ε2_from_800_to_2500_nm": 36}, "structure": {"cell": {"a": 6.569, "c": 22.178}, "sites": [["Ba", "2a", 0, 0, 0], ["Ba", "4d", 0, 0.5, 0.25], ["Rh", "8g", 0, 0.5, 0.0887], ["Ge", "4e", 0, 0, 0.197], ["Ge", "4e", 0, 0, 0.3105], ["Ge", "8j", 0.2278, 0.5, 0], ["Ge", "16m", 0.2428, 0.2428, 0.1298]], "relaxed_in": "r²SCAN", "starting_structure": "a measured one from the Crystallography Open Database"}, "ground_state": {"method": "r²SCAN", "program": "dft", "energy_above_hull_meV_per_atom": 33, "magnetic_order": "none"}, "notes_on_the_results": {"notes": ["The DFT code found the electrons' ground state again for the spectrum, with its own PAW datasets, at the structure that an earlier build had relaxed. The spectrum's ε₁ includes, at each photon energy, the part from the empty bands above those that are summed, and from the atoms' cores where their datasets allow that.", "The free electrons' plasma energy is 3.10 eV (3.4 across c and 2.5 along c). The plasmon is given for light polarised across c, where the crystal conducts best. That polarisation's ε₁ first rises through zero at 1.41 eV, but with an ε₂ of 21 that is too damped to count as a plasmon. The lowest zero that is sharp, or has little loss, is the plasmon at 13.32 eV.", "For light polarised across c, the ε₂ of the transitions between bands is already over 1 at 0.3 eV, the lowest energy that is looked at, so no onset is given. A clear window, in which it stays under 1 just above the plasmon, is looked for only where the plasmon lies under 5 eV.", "At 633 nm, by axis, ε is 2.8 + 25i across c and −0.29 + 18i along c. Depending on the polarisation, it reflects 56% across c and 52% along c, a contrast of 4 points.", "The absorption of a small sphere of it in water has no strong, clear peak between 0.5 and 5 eV, but rises to 59 μm² per μm³ by 5 eV. The sphere's plasmon needs ε₁ near −3.5 and a small ε₂.", "From 2.45 eV to 3.48 eV, ε₁ is negative for one polarisation and positive for another, and that is the widest of several such stretches. But to count as hyperbolic it has to be larger in size than ε₂ in both, and no such range is 0.05 eV wide. Within that stretch it comes nearest at 2.99 eV, where ε is −3.4 + 16i across c and 3.0 + 14i along c."]}, "run_times": {"this_property": ["r²SCAN single point with independent-particle optics (23 atoms, 147 k-points, 172 empty bands, k·p interpolation between the k-points): 36 s on 16 vCPUs (Intel Xeon)."]}}